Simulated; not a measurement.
{"formula": "ZnV2O4", "space_group": "Cm", "property": "band gap", "method": {"name": "HSE06, without phonons or spin–orbit coupling", "program": "dft", "known_error": "In our tests on seven magnetic oxides of Ti or V, HSE06's gap was 0.9 to 2.2 eV wider than the measured one."}, "notes": ["Whether the gap is direct is judged in the zone of the magnetic cell, which is twice as large as the crystal's primitive cell and folds its bands.", "Excitations within a partly filled d shell can absorb light far below this gap.", "The remaining notes are on the crystal's structure and ground state.", "r²SCAN+U can choose the wrong magnetic order, or give one to a crystal that really has none.", "With a U, an order of the d orbitals can distort a crystal far more than it really does."], "structure": {"cell": {"a": 10.318, "b": 5.943, "c": 5.945, "beta": 124.68}, "sites": [["Zn", "2a", 0, 0, 0], ["Zn", "2a", 0.3756, 0, 0.1257], ["V", "2a", 0.376, 0, 0.6326], ["V", "2a", 0.7542, 0, 0.26], ["V", "4b", 0.1278, 0.2474, 0.6302], ["O", "2a", 0.13, 0, 0.8544], ["O", "2a", 0.1337, 0, 0.4024], ["O", "2a", 0.6232, 0, 0.8663], ["O", "2a", 0.6251, 0, 0.3994], ["O", "4b", 0.3646, 0.2336, 0.8563], ["O", "4b", 0.3857, 0.2376, 0.3961]], "relaxed_in": "r²SCAN+U (U = 1 eV on V)", "starting_structure": "a calculated one from the Materials Project"}, "values": {"band_gap_eV": 2.77, "gap_type": "indirect", "least_direct_gap_eV": 2.91, "sizes_of_the_largest_moments_within_atomic_spheres_μB": {"V": 1.52}}, "measured": ["Measured on ZnV2O4 (Fd-3m): ordered moment 0.8 μB (for V).", "Measured on ZnV2O4 (Fd-3m): ordered moment 0.65 μB (for V, in the slightly tetragonal phase below 51 K, at 1.8 K, by neutron diffraction, on a powder).", "Measured on ZnV2O4 (spinel): ordered moment 0.6 μB (for V, approximate, below Néel temperature)."], "ground_state": {"method": "r²SCAN+U", "program": "dft", "energy_above_hull_meV_per_atom": 73, "band_gap_eV": 1.27, "magnetic_order": "antiferromagnetic"}, "notes_on_the_results": {"notes": ["The remaining notes are on the crystal's structure and ground state.", "The crystal's structure is within 0.1 Å of space group R3m.", "The crystal's relaxation began in space group R3m with 14 atoms in the primitive cell, and didn't keep that symmetry.", "The crystal lies 73 meV per atom above another structure of this formula, one from the Materials Project in space group I4_1/a."]}, "run_times": {"this_property": ["HSE06 single point with band energies (28 atoms, 24 k-points, bands at 3 k-points, spin-polarised): 2.1 min on 16 vCPUs (AMD EPYC)."]}}